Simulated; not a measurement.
{"subject": "Diffusion of one Ni adatom on bare β-Mo₂N(001)", "series": ["Adatoms on bare β-Mo₂N(001), in which the adatom changes", "Ni adatoms on bare faces of compounds and semiconductors, in which the substrate changes"], "substrate": "The cell has Mo₆₄N₃₂ and one adatom, in 12.01 × 12.01 Å at 90°, and is 21.9 Å high. The slab was cut from the bulk crystal, with 4 atomic layers. The lowest 2 are held at the bulk's places. The best arrangements from annealing with the learned potential PET-MAD-S were at most 0.01 eV lower in DFT. Its lattice constants are r²SCAN+rVV10's. In r²SCAN+rVV10 this slab is slightly lower with weak magnetic moments, which may be an artefact of the functional. The clean slab was relaxed in each semilocal method, also from one random shake, which found nothing lower by over 0.02 eV.", "method": {"rev-vdW-DF2": "Plane-wave PAW in the DFT code, with a cutoff of 510 eV (the middle of a smooth one), 3 × 3 k-points centred on Γ, Gaussian smearing of 0.15 eV extrapolated to zero, and a dipole correction. Sites and saddles were run without spin, unless a test of each found a lower magnetic state. Each site and saddle is converged to 0.03 eV/Å on DFT's own forces, and each saddle's DFT curvature along its path is negative or nearly zero, unless a doubt says otherwise. Forces had an SCF tolerance of 1e-6 eV an atom, which is looser than the default. Each energy had the default, and the program's search for lower electronic states. In a magnetic slab that search keeps the order of the slab's moments.", "r²SCAN+rVV10": "Converged in the same way in the same cell, with a cutoff of 510 eV. rev-vdW-DF2's points didn't give its barriers, so it had a search of its own, from those paths.", "RPBE": "Converged in the same way in the same cell, with a cutoff of 510 eV. Its points began at rev-vdW-DF2's, and it had no search of its own for other sites or paths.", "search": "The learned potential PET-OMat-S v1.0.0 and then PET-OMAD-S v1.0.0, corrected to this case's 25 rev-vdW-DF2 points, proposed the structures. From 9 unlike places it found 2 sites and traced 3 paths between sites. Exchange with the surface's atoms isn't covered. Every energy here is DFT's, but which sites a saddle joins, and the stability of each point in other directions, rest on that corrected potential.", "left_out": "The energies have no zero-point or thermal part, and no spin–orbit coupling. The cell is neutral, and the surface has no defects but those named."}, "known_errors": ["Against 87 measured barriers on flat faces, mostly of metals, r²SCAN+rVV10's median error is 26% (0.08 eV), more often too high than too low, which misses our mark of 20%. Between cases that share an adatom or a substrate and differ by over 0.1 eV, it has the right order in 169 of 186 pairs, with a mean error of 47% of the mean difference. The measurements have errors too, and those of different laboratories sometimes differ severalfold. Only 9 of them aren't on metals (Ge(001), Si(001), TiO2(110), graphene), and there the median error is 31% (0.09 eV), or 26% in PBEsol.", "Against 26 measured adsorption energies of metal atoms, nearly all on metals, r²SCAN+rVV10's median error is 26% (0.53 eV; always guessing the measured median gives 15%), and it binds too strongly in 21. That misses our mark of 10%.", "A harder search from other starts, begun on another potential, was made for 19 random cases of this sort (4 slower ones, on the less symmetric faces above all, had not ended, and may do worse). It changed 1 of 18 barriers by over 0.03 eV (+0.12 eV), and 3 more had a value in only one of the searches. Rearranged structures are only met by chance, and it met one over 0.1 eV below the usual search's lowest in 4 of those cases. In one its lowest site was 0.1 eV (3%) lower.", "Thicker or wider slabs of this sort weren't tried with an adatom."], "meanings": "An adsorption energy is from the clean slab and the free atom, and is negative where the atom binds. A barrier for hopping is the highest saddle on the lowest route that was found from the adatom's lowest site to a copy of it, less that site's energy. A structure counts as rearranged, and not as a site, if an atom of the slab has left its place, or if the adatom lies over 2 Å below where it would touch the slab from above (by covalent radii).", "doubts": ["Some of these results are doubtful; see the notes after them."], "energies_eV": {"barrier for hopping, in the easiest direction": {"rev-vdW-DF2": 0.942, "r²SCAN+rVV10": 1.01, "RPBE": 0.886}, "barrier for hopping, in any other direction": {"rev-vdW-DF2": 0.955, "r²SCAN+rVV10": 1.01, "RPBE": 0.899}, "adsorption energy": {"rev-vdW-DF2": -4.359, "r²SCAN+rVV10": -4.049, "RPBE": -3.523}}, "agreement_between_methods": ["The barrier for hopping spans 0.124 eV among these 3 methods, or 13% of their mean size.", "The adsorption energy spans 0.836 eV among these 3 methods, or 21% of their mean size.", "They agree on the sign of each energy that more than one of them gives."], "rates_per_second": {"about": "At 25, 100, 250 and 400 °C, for crossing one copy of that saddle from the site that its barrier counts from, by transition-state theory with no tunnelling or recrossing. Every method takes rev-vdW-DF2's prefactors, which treat the adatom alone, on a held slab, as a quantum harmonic oscillator. The prefactors haven't been checked against measurements, and an error of 0.1 eV in a barrier changes a rate 49-fold at 25 °C and 5.6-fold at 400 °C.", "hopping, in the easiest direction": {"prefactor": "1.7e12, 1.8e12, 1.8e12, 1.8e12 (from vibrations of 3.2, 4.1 and 4.3 THz at the site, and 4.0 and 7.8 THz across the saddle)", "rev-vdW-DF2": "2.1e-4, 3.3e-1, 1.5e3, 1.6e5", "r²SCAN+rVV10": "1.5e-5, 4.0e-2, 3.3e2, 4.9e4", "RPBE": "1.8e-3, 1.9e0, 5.2e3, 4.2e5", "fastest_over_slowest": "1.2e2, 47, 16, 8.5"}, "hopping, in any other direction": {"prefactor": "1.6e12, 1.6e12, 1.6e12, 1.6e12 (from vibrations of 3.2, 4.1 and 4.3 THz at the site, and 4.3 and 8.1 THz across the saddle)", "rev-vdW-DF2": "1.1e-4, 2.0e-1, 1.0e3, 1.2e5", "r²SCAN+rVV10": "1.3e-5, 3.7e-2, 3.0e2, 4.5e4", "RPBE": "1.0e-3, 1.2e0, 3.5e3, 3.0e5", "fastest_over_slowest": "75, 32, 12, 6.8"}}, "routes_in_rev-vdW-DF2": {"barrier for hopping, in the easiest direction": "On the corrected potential the route has 3 moves, of 2.0, 1.4 and 2.0 Å, and advances by (3.0, 3.0) Å.", "barrier for hopping, in any other direction": "On the corrected potential the route has 3 moves, of 2.0, 1.5 and 2.0 Å, and advances by (3.0, -3.0) Å."}, "sites_and_saddles_in_rev-vdW-DF2": {"lowest site": {"nearest_neighbours_A": "2 Mo at 2.51, 2 Mo at 2.54", "height_over_the_clean_slab's_outermost_atom_A": 1.05, "most_displaced_atom_of_the_slab": "Mo, by 0.06 Å", "adatom's_Bader_charge_e": -0.4, "adatom's_Hirshfeld_moment_muB": 0.0, "change_in_the_work_function_eV": 0.11, "atoms_around_the_adatom_A": "Ni 0.00 0.00 0.00; Mo -1.51 1.51 -1.32; Mo 1.51 -1.51 -1.32; Mo 1.51 1.51 -1.37; Mo -1.51 -1.51 -1.37; Mo 0.00 0.00 -3.11; N 3.04 -0.01 -1.08; N 0.01 -3.04 -1.08; N -0.01 3.04 -1.08; N -3.04 0.01 -1.08; N 1.50 -1.50 -3.34; N -1.50 1.50 -3.34"}, "saddle of the hop in the easiest direction": {"energy_over_the_lowest_site_eV": 0.942, "nearest_neighbours_A": "1 N at 1.82, 1 Mo at 2.34", "height_over_the_clean_slab's_outermost_atom_A": 1.5, "most_displaced_atom_of_the_slab": "N, by 0.17 Å", "adatom's_Bader_charge_e": -0.03, "adatom's_Hirshfeld_moment_muB": 0.0, "change_in_the_work_function_eV": 0.04, "adatom's_rough_share_of_the_motion_along_the_path": 0.96, "atoms_around_the_adatom_A": "Ni 0.00 0.00 0.00; N -0.70 0.70 -1.53; Mo 0.97 -0.97 -1.89; Mo -2.12 -0.93 -1.76; Mo 0.93 2.12 -1.76; Mo -2.13 2.13 -1.89; Mo -0.57 0.57 -3.68; N 2.44 -2.44 -1.55"}, "saddle of the hop in another direction": {"energy_over_the_lowest_site_eV": 0.955, "nearest_neighbours_A": "1 N at 1.80, 1 Mo at 2.35", "height_over_the_clean_slab's_outermost_atom_A": 1.53, "most_displaced_atom_of_the_slab": "Mo, by 0.17 Å", "adatom's_Bader_charge_e": -0.03, "adatom's_Hirshfeld_moment_muB": 0.0, "change_in_the_work_function_eV": 0.03, "adatom's_rough_share_of_the_motion_along_the_path": 0.95, "atoms_around_the_adatom_A": "Ni 0.00 0.00 0.00; N -0.62 -0.62 -1.58; Mo 1.09 1.09 -1.77; Mo -2.04 0.95 -1.89; Mo 0.96 -2.04 -1.89; Mo -2.09 -2.10 -1.83; Mo -0.53 -0.53 -3.72; N 2.52 2.52 -1.52; N 0.97 0.97 -3.80"}, "other site 1": {"energy_over_the_lowest_site_eV": 0.834, "nearest_neighbours_A": "1 N at 1.85, 1 Mo at 2.43, 1 Mo at 2.44", "height_over_the_clean_slab's_outermost_atom_A": 1.48, "most_displaced_atom_of_the_slab": "N, by 0.14 Å", "adatom's_Bader_charge_e": -0.05, "adatom's_Hirshfeld_moment_muB": 0.0, "change_in_the_work_function_eV": 0.0, "atoms_around_the_adatom_A": "Ni 0.00 0.00 0.00; N -1.16 0.06 -1.45; Mo 0.50 -1.50 -1.85; Mo 0.56 1.64 -1.72; Mo -2.56 -1.48 -1.76; Mo -2.55 1.55 -1.85; Mo -1.01 0.02 -3.63; N 2.00 -2.98 -1.51; N 2.01 3.09 -1.47; Mo 1.98 0.05 -3.54; N 0.47 1.54 -3.74; Mo 3.48 -1.46 -1.77"}}, "in_the_other_searches": {"r²SCAN+rVV10": {"lowest site": {"nearest_neighbours_A": "2 Mo at 2.44, 2 Mo at 2.45, 1 Mo at 2.82", "size_of_the_adatom's_moment_muB": 0.05}, "saddle of the easiest hop": {"nearest_neighbours_A": "1 N at 2.20, 1 Mo at 2.33, 1 Mo at 2.40", "size_of_the_adatom's_moment_muB": 0.33}}}, "clean_surface": {"work_function_eV": {"rev-vdW-DF2": 4.14, "r²SCAN+rVV10": 3.77, "RPBE": 3.64}, "top_layer's_d_band_centre_from_the_Fermi_level_eV": {"rev-vdW-DF2": {"Mo": -0.27}}, "largest_Hirshfeld_moment_of_an_atom_muB": {"rev-vdW-DF2": 0.0, "r²SCAN+rVV10": 0.51, "RPBE": 0.0}}, "free_atom": {"moment_muB": {"rev-vdW-DF2": 2.0, "r²SCAN+rVV10": 2.0, "RPBE": 2.0}}, "notes_on_the_results": {"doubts": ["For the free atom, the program warned in rev-vdW-DF2 that it couldn't confirm the electronic state as the lowest.", "The clean slab is magnetic in r²SCAN+rVV10 (up to 0.51 μB on an atom), but not in rev-vdW-DF2 and RPBE. That magnetism may be an error of the functional, which its values then carry."]}, "run_times": ["r²SCAN+rVV10 relaxation of a clean slab (96 atoms): 3,805 s on 16 vCPUs (AMD EPYC).", "rev-vdW-DF2 relaxation of a clean slab, 2 runs (96 atoms): 217 to 707 s each on 16 vCPUs (AMD EPYC).", "search for sites and paths on the learned potential PET-OMat-S v1.0.0 (97 atoms): 81 s on 8 vCPUs (Intel Xeon).", "rev-vdW-DF2 single points that steer the search in the DFT code, 5 runs (97 atoms): 240 to 578 s each on 16 vCPUs (AMD EPYC 9755, Intel Xeon, Intel Xeon 6975P-C).", "search for sites and paths on the learned potential PET-OMAD-S v1.0.0, corrected to the DFT points so far, 6 runs (97 atoms): 167 to 288 s each on 8 vCPUs (AMD EPYC).", "rev-vdW-DF2 points that settle a minimum, and its search for lower states, in the DFT code, 2 runs (97 atoms): 544 to 1,827 s each on 16 vCPUs (AMD EPYC, Intel Xeon).", "rev-vdW-DF2 points that settle a saddle, and its search for lower states, in the DFT code, 3 runs (97 atoms): 1,355 to 1,828 s each on 16 vCPUs (Intel Xeon).", "rev-vdW-DF2 single point of a clean slab, with the search for lower states, in the DFT code (96 atoms): 525 s on 16 vCPUs (AMD EPYC).", "rev-vdW-DF2 states of a free atom in the DFT code (1 atoms): 324 s on 8 vCPUs (AMD EPYC).", "rev-vdW-DF2 single points for the adatom's vibrations in the DFT code, 3 runs (97 atoms): 499 to 1,000 s each on 16 vCPUs (AMD EPYC 9755, Intel Xeon, Intel Xeon 6975P-C).", "r²SCAN+rVV10 single point of a clean slab, with the search for lower states, in the DFT code (96 atoms): 1,159 s on 16 vCPUs (AMD EPYC).", "r²SCAN+rVV10 states of a free atom in the DFT code (1 atoms): 150 s on 8 vCPUs (AMD EPYC).", "r²SCAN+rVV10 points that settle a minimum, and its search for lower states, in the DFT code (97 atoms): 1,778 s on 32 vCPUs (AMD EPYC 9755).", "r²SCAN+rVV10 points that settle a saddle, and its search for lower states, in the DFT code, 4 runs (97 atoms): 1,119 to 2,493 s each on 32 vCPUs (AMD EPYC, AMD EPYC 9755).", "r²SCAN+rVV10 single points that steer the search in the DFT code, 5 runs (97 atoms): 868 to 2,869 s each on 16 vCPUs (AMD EPYC, Intel Xeon).", "r²SCAN+rVV10 points that settle a minimum, and its search for lower states, in the DFT code, 2 runs (97 atoms): 1,815 to 2,544 s each on 16 vCPUs (AMD EPYC).", "convergence of a site or saddle in the DFT code, with no result as it ran out of memory: 2,117 s on 16 vCPUs (AMD EPYC).", "RPBE relaxation of a clean slab, 2 runs (96 atoms): 234 to 774 s each on 16 vCPUs (AMD EPYC).", "RPBE single point of a clean slab, with the search for lower states, in the DFT code (96 atoms): 645 s on 16 vCPUs (AMD EPYC).", "RPBE states of a free atom in the DFT code (1 atoms): 23 s on 8 vCPUs (AMD EPYC).", "RPBE points that settle a minimum, and its search for lower states, in the DFT code (97 atoms): 839 s on 16 vCPUs (Intel Xeon 6975P-C).", "RPBE points that settle a saddle, and its search for lower states, in the DFT code, 3 runs (97 atoms): 975 to 1,244 s each on 16 vCPUs (AMD EPYC 9755, Intel Xeon 6975P-C)."]}